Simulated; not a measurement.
{"formula": "KCu4AsS4", "space_group": "P2_1", "property": "the gap in a hybrid that is tuned to an exact condition in this crystal", "method": {"name": "an optimally tuned hybrid, starting from the crystal as relaxed in r²SCAN", "program": "Our DFT code; Quantum ESPRESSO 7.5 and the patched development version 8.0dev_s227 for the tuning; Wannier90 4.0.3", "run_in": "an optimally tuned hybrid with spin–orbit coupling", "in_general": "It is a PBE-based variant of Wing et al.'s hybrid (arXiv:2012.03278). Exact exchange has a share 1/ε∞ at long range. At short range it is tuned until removing an electron from a valence Wannier function costs its level's depth. Elements beyond Ni bring spin–orbit coupling. On 16 simple solids' measured cells, ours missed measured gaps by 0.13 eV on average, 0.4 at worst, allowing for omitted zero-point motion. Quantum ESPRESSO gives the energies, Wannier90 the function, pydefect the images' term and our DFT code the bands. Our own scripts find the share and the function's level and spread, and take spin–orbit coupling and off-mesh edges from a simpler hybrid.", "caveats": ["With r²SCAN's permittivity in place of a hybrid's, this version's gaps lay 0.1 eV under the published method's on average in 16 solids, and 0.3 eV under at most."]}, "notes": ["The crystal as relaxed in r²SCAN was calculated, with no atom moved, in a hybrid based on PBE whose share of exact exchange changes smoothly with the distance between electrons, from one value to another, and is half-way at 1.3 Å. That distance, set by a range parameter of 0.2 per bohr, is held fixed. Quantum ESPRESSO and Wannier90 tuned the share, and our DFT code gave the bands."], "caution": "Some of these results are doubtful; see the notes after them.", "structure": {"cell": {"a": 6.498, "b": 6.388, "c": 9.571, "beta": 102.97}, "sites": [["K", "2a", 0.1749, 0, 0.1363], ["Cu", "2a", 0.1347, 0.4907, 0.3889], ["Cu", "2a", 0.2065, 0.143, 0.5462], ["Cu", "2a", 0.4242, 0.1156, 0.8739], ["Cu", "2a", 0.48, 0.8543, 0.514], ["As", "2a", 0.3014, 0.6392, 0.7474], ["S", "2a", 0.0375, 0.4421, 0.6017], ["S", "2a", 0.1138, 0.9059, 0.8082], ["S", "2a", 0.3438, 0.4379, 0.9481], ["S", "2a", 0.4391, 0.622, 0.341]], "relaxed_in": "r²SCAN", "starting_structure": "a measured one from the Crystallography Open Database"}, "values": {"band_gap_by_the_optimally_tuned_hybrid_in_eV": 2.47, "excess_of_the_least_direct_gap_over_the_band_gap_by_the_optimally_tuned_hybrid_in_eV": 0.05, "tuned_share_of_exact_exchange_at_short_range_in_%": 26, "spread_of_the_Wannier_function_that_it's_tuned_on_in_Å²": 0.68}, "notes_on_the_results": {"notes": ["At long range the share is 13.2%, the inverse of the electronic permittivity, which by perturbation theory in r²SCAN is 7.55, the mean of the principal values 6.56, 8.03 and 8.07.", "The share at short range was tuned on a Wannier function of the topmost isolated valence bands (32 per formula unit). Of the functions nearest to Cu, which make up 45% of the levels near the valence top, it had the highest mean level in a first trial. Its centre is at Cu, and its spread is 0.68 Å². The functions nearest to S make up 55%, and tuning on one of them could move the gap by a few tenths of an eV or more.", "In exact theory, taking an electron out of the highest filled level costs just that level's depth. A solid's bands are too spread out to show whether a hybrid obeys this, so it is asked of the function. In a cell of 80 atoms, with 0.24 eV added for the hole's periodic images, taking the electron out cost 0.06 eV more than the depth at a share of 25%, and 0.19 eV less than the depth at a share of 29%. A straight line through those gives the tuned share, 26.0%. An error of a tenth in the images' term would move that by 0.4 points.", "Band gap in the tuned hybrid, with spin–orbit coupling: 2.47 eV, indirect, from a point near k = (0.15, 0, −0.1) to the zone-boundary point k = (0, 0, 0.5). The least direct gap is 2.52 eV, at the zone-boundary point k = (0, 0, 0.5). Without the coupling the band gap is 2.49 eV. The change that the coupling makes was found on a coarser k-mesh. Here k is in the reciprocal axes of the conventional cell."]}, "run_times": {"this_calculation": ["Our DFT code, r²SCAN DFPT permittivity and Born charges with their ground state (20 atoms, 60 k-points, further k-points of its own for the field's response): 54 s on 16 vCPUs (AMD EPYC).", "pydefect, image-charge correction: 2 s on 4 vCPUs (AMD EPYC).", "Our DFT code, PBE-based global hybrid single point with band energies (20 atoms, 48 k-points, bands at 7 k-points): 2.9 min on 32 vCPUs (AMD EPYC).", "Our DFT code, PBE-based global hybrid single point with band energies (20 atoms, 12 k-points, bands at 9 k-points): 1.8 min on 16 vCPUs (AMD EPYC).", "Our DFT code, range-separated hybrid single point (20 atoms, 48 k-points): 1.7 min on 32 vCPUs (AMD EPYC).", "Our DFT code, range-separated hybrid single point (20 atoms, 12 k-points): 52 s on 16 vCPUs (AMD EPYC).", "Our DFT code, r²SCAN+SOC single point with band energies (20 atoms, 18 k-points, with a search for the band edges over many further k-points): 33 s on 16 vCPUs (Intel Xeon).", "Our DFT code, PBE-based global hybrid+SOC single point with band energies (20 atoms, 12 k-points, bands at 3 k-points): 7.2 min on 32 vCPUs (AMD EPYC)."]}}